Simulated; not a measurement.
{"formula": "TiAl", "space_group": "Pnma", "property": "phonon-limited electrical resistivity", "method": {"name": "An attempt at harmonic phonons and their coupling to each spin's electrons by linear response in PBEsol, without spin–orbit coupling", "program": "dft", "known_error": "It leaves out magnons and disorder of the spins, and in our tests it gave 0.24 to 0.79 times the measured resistivities of seven magnets that are ordered at 300 K, and Fe's current a polarisation of 21%, against 77% measured in a film (arXiv:2412.20531)."}, "notes": ["It's in PBEsol since we don't run r²SCAN's linear response on magnets."], "caution": "The crystal's structure or ground state is in some doubt; see the notes after the results.", "structure": {"cell": {"a": 5.245, "b": 4.499, "c": 5.462}, "sites": [["Ti", "4c", 0.1168, 0.25, 0.1248], ["Al", "4c", 0.0863, 0.25, 0.6263]], "relaxed_in": "r²SCAN", "starting_structure": "a calculated one from the Open Quantum Materials Database"}, "values": {"resistivity_300K_microohm_cm": null}, "ground_state": {"method": "r²SCAN", "program": "dft", "energy_above_hull_meV_per_atom": 23, "magnetic_order": "antiferromagnetic", "kind_of_order_is_decided_in_this_method": false}, "notes_on_the_results": {"notes": ["No value is given. PBEsol loses its moments, so the response would be of another state than the ground state's. Either state may be the real one.", "The remaining notes are on the crystal's structure and ground state.", "The crystal lies 23 meV per atom above another structure of this formula, one from the Materials Project in space group P4/mmm.", "The magnetic order is undecided, since the lowest states are too close to rank with confidence. Only some starts reach its moments, and DFT often gives such a metal moments that the real one lacks, so this one's may not be real."]}, "run_times": {"this_property": ["PBEsol single point, 2 runs (8 atoms): 11 s (72 k-points, spin-polarised) and 16 s (672 k-points) on 4 vCPUs (Intel Xeon).", "PBEsol single point (8 atoms, 672 k-points, spin-polarised): 12 s on 16 vCPUs (Intel Xeon).", "PBEsol relaxation (8 atoms, 300 k-points, 6 steps): 20 s on 4 vCPUs (Intel Xeon).", "Together these used 6.3 vCPU-minutes."]}}